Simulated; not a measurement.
{"formula": "K3OI", "space_group": "Pm-3m", "property": "point defect", "of": {"defect": "I vacancy"}, "method": {"name": "HSE06 supercell at one k-point, with the atoms held where r²SCAN+rVV10 left them after a search in PBEsol, and corrected for its size", "program": "VASP 6.6.1, with our DFT code for the band gap and the permittivities, and pydefect 0.10.1 for the correction", "known_error": "Seven anion vacancies' levels were 0.5 eV from measured ones on average."}, "notes": ["Charges from +1 to −1 were calculated, in a supercell of 50 atoms whose images lie 11.7 Å apart. There, at one mean-value k-point, away from Γ, VASP relaxed six defect structures with PBEsol, and then, with r²SCAN+rVV10, the best at each charge that the defect held. A relaxation stops, often at its first step in the second functional, once it is predicted to gain under 4 meV more in the first or 8 meV in the second, and that gain is counted. One that runs out of steps may have up to 50 meV left. The size correction (after Kumagai and Oba) uses a static permittivity of 7.8.", "VASP then ran HSE06 on three of the defect's structures and on the perfect cell, with the atoms held. Those are the states that were stable in r²SCAN or might become so, and the hybrid hasn't tested any other charge. The valence-band top is the perfect cell's highest level, moved by r²SCAN's step from its k-point to the true top, and the gap of 2.4 eV is HSE06's by our DFT code. These values leave out spin–orbit coupling, which hardly changes the ground state's gap.", "The remaining notes are on the crystal's structure and ground state.", "The gap in r²SCAN+rVV10 is typically 20 to 30% too narrow, by our tests."], "caution": "The crystal's structure or ground state is in some doubt; see the notes after the results.", "values": {"host_band_gap_eV": 2.37, "stable_charges": [1, 0, -1], "transition_levels": [{"charges": "+1/0", "above_valence_band_eV": 1.13, "below_conduction_band_eV": 1.24}, {"charges": "0/-1", "above_valence_band_eV": 2.12, "below_conduction_band_eV": 0.25}]}, "structure": {"cell": {"a": 5.25}, "sites": [["K", "3c", 0, 0.5, 0.5], ["O", "1b", 0.5, 0.5, 0.5], ["I", "1a", 0, 0, 0]], "relaxed_in": "r²SCAN+rVV10", "starting_structure": "a measured one from the Crystallography Open Database"}, "ground_state": {"method": "r²SCAN+rVV10", "program": "our DFT code", "energy_above_hull_meV_per_atom": 0, "magnetic_order": "none"}, "notes_on_the_results": {"notes": ["As the Fermi level rises through the gap, the defect's charge goes from +1 to 0, then −1. (+1/0) lies 1.13 eV above the valence-band top and 1.24 eV below the conduction-band bottom. (0/−1) lies 2.12 eV above the valence-band top and 0.25 eV below the conduction-band bottom.", "Counting from the valence-band top, the study from r²SCAN+rVV10's energies, in the same gap, has (+1/0) at 1.05 eV; (0/−1) at 2.12 eV.", "At a charge of +1, its 12 nearest K (at first 3.71 Å away) move about 0.15 Å outwards. At a charge of 0, with one unpaired electron, its 12 nearest K (at first 3.71 Å away) move by under 0.05 Å on average. At a charge of −1, its 12 nearest K (at first 3.71 Å away) move about 0.05 Å inwards.", "The remaining notes are on the crystal's structure and ground state.", "Learned potentials relaxed some other structures of this formula and put them higher, and DFT didn't calculate them, so one may still be lower."]}, "run_times": {"this_property": ["Our DFT code, r²SCAN single point, 2 runs (5 atoms): 5 s (54 k-points) and 5 s (256 k-points) on 4 vCPUs (AMD EPYC).", "Our DFT code, r²SCAN single point with band energies, 2 runs (5 atoms, 54 k-points): 5 s (bands at 2 k-points) and 7 s (bands at 36 k-points) on 4 vCPUs (AMD EPYC).", "Our DFT code, HSE06 single point (5 atoms, 54 k-points): 9 s on 16 vCPUs (AMD EPYC).", "Our DFT code, r²SCAN single point with band energies (5 atoms, 128 k-points, bands at 4 k-points): 6 s on 4 vCPUs (AMD EPYC).", "Our DFT code, r²SCAN DFPT Γ-point phonons, permittivity and Born charges with their ground state (5 atoms, 5×5×5 k-mesh, further k-points of its own for the field's response): 32 s on 4 vCPUs (AMD EPYC).", "pydefect, finite-size charge corrections, 7 runs: 2 to 3 s each on 4 vCPUs, summing to 20 s.", "Its runs, timed or not, include those on the perfect crystal, and the semilocal search for the defect's structures."]}}